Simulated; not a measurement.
{"formula": "Tl2CdSnTe4", "space_group": "I-42m", "property": "band gap under pressure", "method": {"name": "r²SCAN+rVV10, from cells of slightly less and more volume with the shape and atoms relaxed, at 0 K", "program": "dft", "known_error": "In our tests of r²SCAN on nine mostly stiff crystals without moments, the gap's dE/d ln V was on average 1.0 eV from the measured one and its dE/dP 7 meV per GPa, though a soft crystal's error per GPa can be many times that."}, "notes": ["The slopes leave out spin–orbit coupling, which can change them.", "The remaining notes are on the crystal's structure and ground state.", "Without spin–orbit coupling, a narrow gap in r²SCAN+rVV10 of a compound of Sb, Te, Hg or Tl can be too wide as well as too narrow."], "values": {"gap_slope_with_pressure_meV_per_GPa": -193, "gap_slope_with_log_volume_eV": 5.08, "least_direct_gap_slope_with_log_volume_eV": 3.88, "hydrostatic_bulk_modulus_GPa": 26.3}, "structure": {"cell": {"a": 8.507, "c": 7.221}, "sites": [["Tl", "4c", 0, 0.5, 0], ["Cd", "2a", 0, 0, 0], ["Sn", "2b", 0, 0, 0.5], ["Te", "8i", 0.1807, 0.1807, 0.2595]], "relaxed_in": "r²SCAN+rVV10", "starting_structure": "a measured one from the Crystallography Open Database"}, "ground_state": {"method": "r²SCAN+rVV10", "program": "dft", "energy_above_hull_meV_per_atom": 0, "band_gap_eV": 0.53, "band_gap_with_spin_orbit_eV": 0.46, "magnetic_order": "none"}, "notes_on_the_results": {"notes": ["With 2% less and more volume (steps of 0.02 in ln V), and the shape and atoms relaxed, the pressure changes by +0.55 and −0.50 GPa, which is a bulk modulus of 26.3 GPa. Each 1% of volume changes a by 0.39% and c by 0.22%.", "The r²SCAN+rVV10 gap changes by −103 meV when squeezed and by +100 meV when stretched, so dE/d ln V is 5.08 eV and dE/dP is −193.3 meV per GPa.", "The least direct gap changes by −79 meV when squeezed and by +76 meV when stretched, so its dE/d ln V is 3.88 eV and its dE/dP is −147.6 meV per GPa."]}, "run_times": {"this_property": ["r²SCAN+rVV10 relaxation in a fixed cell, 5 runs (8 atoms, 144 k-points): from 7 s (1 step) to 16 s (3 steps) on 16 vCPUs (AMD EPYC), summing to 57 s.", "r²SCAN+rVV10 single point with band energies, 3 runs (8 atoms, 5×5×5 k-mesh): from 18 s (bands at 16 k-points) to 24 s (bands at 31 k-points) on 4 vCPUs (AMD EPYC), summing to 61 s.", "Together these used 19 vCPU-minutes."]}}